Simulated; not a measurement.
{"subject": "a clean grain boundary", "material": "Au (fcc)", "boundary": "Σ3 (111)[1-10] symmetric tilt boundary", "method": "Plane-wave PAW DFT in our DFT code, at 0 K, without vibrations or spin–orbit coupling. The cell is a periodic bicrystal of 12 atoms, with two equivalent boundaries about 14 Å apart. r²SCAN relaxed its atoms (to 0.01 eV/Å, from a shaken start in place of the program's test for saddles) and its third vector, with the other two held at r²SCAN's bulk lattice. The boundary's energy is the bicrystal's excess over the perfect crystal, on the same k-points in the plane. The work of separation is the energy to part one boundary into two faces in the same repeat, so it has no plastic work and no larger reconstruction. The faces are as the cut leaves them, and may keep part of the boundary. r²SCAN relaxed the faces on a coarser mesh, and their energy is on the bicrystal's. The values in PBEsol and RPBE are single points on r²SCAN's structures, scaled evenly to each method's own bulk volume. The bicrystal's mesh has 2025 k-points, a Gaussian smearing of 0.15 eV is extrapolated to none, and the smooth cutoff's middle is 450 eV in r²SCAN, 450 eV in PBEsol and 450 eV in RPBE. The search for lower electronic states was on for these energies.", "search": "Potentials only proposed the structures. 3,232 trials, many with annealing, varied the grains' slide and the boundary's number of atoms, in repeats of up to 8 coincidence cells. Most ran on the learned potential NEP89, and the learned potential PET-MAD ranked the best. The first two searches, which were independent, ended on the same energy. No other form came close on the potential, and r²SCAN relaxed this one. The cut is the weakest that the potential found among 4 flat and wavy ones, with the two weakest compared in r²SCAN.", "lab_check": "This sort missed its lab check, of clean boundaries in metals. The median of three of our higher-energy boundaries stood for a polycrystal. The energies were measured hot, and ours are at 0 K. Works of separation are unchecked.", "our_tests": "These are of samples from all our crystals. Of 62 boundaries searched again, about three times as long and from other seeds, 4 fell by 3 to 5% in energy and no other by over 1%. In 30, grains 1.7 times as thick changed the energy by 1.3% on average (at most 6.5%), and the excess volume by 0.03 Å (10% of its mean). Relaxing 13 again, with no symmetry and the program's own tolerances and test for saddles, left 12 within 0.5%, while one grain of the other transformed. On six, VASP's r²SCAN was within 3% of our DFT code's in the work of separation, and in the energy within 4%, or 0.003 J/m² for a twin of 0.02.", "doubts": ["Some of these results are doubtful; see the notes after them."], "geometry": {"relation": "The upper grain is the lower one turned by 180° about the boundary's normal.", "disorientation_deg": 60.0, "lower_grain's_directions": {"x": "[1-10]", "y": "[11-2]"}, "r²SCAN_lattice_constants_A": [4.124, 4.124, 4.124], "in_series": ["symmetric tilt about [1-10], at 109.5° (the tilt angle, which is 0° on (001))", "symmetric tilt about [11-2], at 180.0° (the tilt angle, which is 0° on (1-10))", "twist on (111), at 60.0° (the twist angle)", "the misorientation of the (111) twin, on other planes through [1-10], at 0.0° (the plane's inclination to (111))"]}, "boundary_energy_J_m2": {"r²SCAN": 0.016, "PBEsol": 0.016, "RPBE": 0.013}, "work_of_separation_J_m2": {"r²SCAN": 1.76, "PBEsol": 1.99, "RPBE": 1.05}, "agreement": "The methods agree on the sign of the boundary's energy, and span 19% of r²SCAN's value. The methods agree on the sign of the work of separation, and span 53% of r²SCAN's value.", "r²SCAN_form": {"about": "A bond joins atoms within 3.52 Å. An atom is disturbed if its nearest shells, of twelve or more atoms, lie, as a root mean square, over a tenth of the shortest bond from their places in either grain. A hole's radius is the distance from its middle to the nearest nucleus. Counts are for one boundary.", "excess_volume_A3_per_A2": 0.02, "repeat_in_coincidence_cells": 1, "repeat's_area_A2": 7.4, "the_boundary's_plane_is": "a mirror", "disturbed_atoms_per_nm2": 13.6, "net_bonds_missing_per_nm2": 0.0, "bonds_cut_in_separation_per_nm2": 40.7, "shortest_distances_A": {"bicrystal": {"Au–Au": 2.92}, "bulk": {"Au–Au": 2.92}}, "roomiest_hole's_radius_A": {"bicrystal": 2.07, "bulk": 2.06}}, "r²SCAN_sites": {"about": "The 2 most disturbed of the boundary's unlike sites, and then the bulk's.", "columns": ["element", "height_over_the_boundary_A", "in_each_repeat", "bonds", "shortest_bond_A", "mean_bond_A", "voronoi_volume_A3", "bader_charge_e"], "rows": [["Au", 0.0, 1, 12, 2.92, 2.92, 17.6, 0.0], ["Au", 2.39, 2, 12, 2.92, 2.92, 17.6, 0.0], ["Au", "bulk", null, 12, 2.92, 2.92, 17.5, 0.0]]}, "r²SCAN_structure": {"about": "The relaxed bicrystal, in Cartesian Å. One boundary lies at z = 14.31, and the other at about 0.", "cell": [[2.916, 0.0, 0.0], [1.458, 2.526, 0.0], [0.0, 0.0, 28.616]], "atoms": ["Au 1.46 0.00 0.00", "Au 1.46 1.68 2.39", "Au 2.92 0.84 4.77", "Au 1.46 0.00 7.15", "Au 1.46 1.68 9.54", "Au 2.92 0.84 11.92", "Au 1.46 0.00 14.31", "Au 2.92 0.84 16.70", "Au 1.46 1.68 19.08", "Au 1.46 0.00 21.46", "Au 2.92 0.84 23.84", "Au 1.46 1.68 26.22"]}, "notes_on_the_results": {"doubts": ["So small an energy is sensitive to the k-points. "]}, "run_times": ["search for the boundary's low forms, on the learned potential NEP89 (in LAMMPS) and the learned potential PET-MAD, 2 runs: 244 to 276 s each on 16 vCPUs (AMD EPYC).", "r²SCAN relaxation of the bulk, in our DFT code (1 atoms): 11 s on 16 vCPUs (AMD EPYC).", "r²SCAN relaxation of one form of the boundary, with single points of it and of the perfect crystal, in our DFT code (12 atoms): 72 s on 8 vCPUs (AMD EPYC).", "r²SCAN single points of the bicrystal and the perfect crystal, in our DFT code (12 atoms): 112 s on 8 vCPUs (AMD EPYC).", "search for the weakest cut, on the learned potential PET-MAD (12 atoms): 26 s on 16 vCPUs (AMD EPYC).", "r²SCAN relaxation and single point of the cleaved cell, in our DFT code, 2 runs (12 atoms): 152 to 164 s each on 8 vCPUs (AMD EPYC).", "PBEsol relaxation of the bulk, in our DFT code (1 atoms): 11 s on 16 vCPUs (AMD EPYC).", "PBEsol single points of the bicrystal and the perfect crystal, in our DFT code (12 atoms): 73 s on 8 vCPUs (AMD EPYC).", "PBEsol single point of the cleaved cell, in our DFT code (12 atoms): 83 s on 8 vCPUs (AMD EPYC).", "RPBE relaxation of the bulk, in our DFT code (1 atoms): 11 s on 16 vCPUs (AMD EPYC).", "RPBE single points of the bicrystal and the perfect crystal, in our DFT code (12 atoms): 59 s on 8 vCPUs (AMD EPYC).", "RPBE single point of the cleaved cell, in our DFT code (12 atoms): 85 s on 8 vCPUs (AMD EPYC)."]}